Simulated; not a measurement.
{"formula": "TiFe2", "space_group": "P6_3/mmc", "property": "magnetocrystalline anisotropy and orbital moments", "method": {"name": "r²SCAN with spin–orbit coupling, in the projected form, by second variation, summed by tetrahedra, without the spins' canting", "program": "dft", "known_error": "On 20 ferromagnetic metals in our tests, given their measured structures and orders, it had the measured easy direction for 16 and the anisotropy constant within a factor of two for 10, but another order can reverse its sign. r²SCAN has no unique form for spins that can tilt. On 60 random magnets with small cells, in the DFT code but with smearing, older PAW data and coarser k-meshes, the spin–orbit part in its multicollinear form, which we trust less, differed from the projected form's by a median of 21%, and had the other sign for 6."}, "notes": ["The anisotropy is for 0 K, and includes the dipolar energy. We haven't tested the orbital moments against measurements.", "An element's sites are numbered as they come in the structure.", "The remaining notes are on the crystal's structure and ground state.", "A real form can lie above another if it is made at high pressure or temperature. DFT can also misrank two forms, as r²SCAN puts rutile above anatase, and hcp Co above bcc.", "r²SCAN puts the magnetic metals Cr, Fe and Co too low in energy beside many of their compounds, so one that has been made can seem unstable, most of all where that element is among its competing phases.", "r²SCAN can give a metal moments that are too large, or that the real one lacks, and can choose the wrong order."], "structure": {"cell": {"a": 4.844, "c": 7.852}, "sites": [["Ti", "4f", "1/3", "2/3", 0.0604], ["Fe", "2a", 0, 0, 0], ["Fe", "6h", 0.8311, 0.6622, 0.25]], "relaxed_in": "r²SCAN", "starting_structure": "a measured one from the Crystallography Open Database"}, "values": {"anisotropy_constant_MJ_per_m3": -0.22, "anisotropy_energy_meV_per_magnetic_atom": -0.027, "easy_plane_at_right_angles_to": "c", "direction_is_clear_of_the_k_point_error": true, "field_that_turns_it_out_of_the_plane_T": 0.55, "spin_magnetisation_T": 1.01, "orbital_moments_μB": {"spins along c": {"Ti": -0.016, "Fe1": 0.035, "Fe2": 0.04}, "spins along a": {"Ti": -0.017, "Fe1": 0.042, "Fe2": 0.039}}}, "measured": ["The measured direction of the moments is along c (quoted by Köble, thesis, 2001).", "A measured direction is that of the real order, which may not be the calculated one, and can change with temperature."], "ground_state": {"method": "r²SCAN", "program": "dft", "energy_above_hull_meV_per_atom": 7, "magnetic_order": "ferrimagnetic"}, "notes_on_the_results": {"notes": ["Spin–orbit coupling is added to the collinear state by second variation. In r²SCAN the spin moments within atomic spheres are Ti −1.04, Fe1 2.56, Fe2 2.52 μB. The magnetic atoms are taken to be those of Fe1 and Fe2.", "The spins lie in the plane at right angles to c. Along c they cost 0.0274 meV per magnetic atom more, so K = −0.220 MJ/m³, to within about 0.006 from the k-points and how they are summed.", "In meV per magnetic atom, the energy along a less that along c is made of −0.0269 from spin–orbit coupling in second variation with smearing, −0.0016 from removing the smearing and +0.0011 from the dipolar fields between the atoms (without a sample's shape). Half the change in each element's spin–orbit energy is Ti −0.0019, Fe −0.0247. That splits what two elements cause together equally between them, and would add up to the first part if second order were exact.", "Orbital moments are means over a site's atoms, projected on orthogonalised (Löwdin) atomic orbitals, in second variation, and positive where parallel to the atom's spin.", "As a magnet it has no easy axis, and so no magnetic hardness.", "The dipolar part is summed over the spin density of the run without spin–orbit coupling. It leaves out each atom's field on itself, taking an atom to be all the points that lie nearest to it. With touching spheres as the atoms, it would be +0.0010 meV per magnetic atom, in place of +0.0011.", "In its projected form, r²SCAN sees the spin density only along the direction that is being tested, so a tilt of the spins away from that direction has no exchange field. Symmetry lets the spins cant when they lie along some of these directions. The projected form leaves out the energy of that canting, which can exceed the whole anisotropy, and reverse its sign.", "The finest k-mesh has 2,560 points. The directions' energies are summed on it by tetrahedra, which have no smearing but converge more slowly with the k-mesh. The density, the spin and orbital moments and the elements' shares have a Gaussian smearing of 0.1 eV. The PAW data and the cutoff, of 561 eV, are the defaults of the DFT code.", "The remaining notes are on the crystal's structure and ground state.", "The crystal lies 7 meV per atom above another structure of this formula, one built by analogy in space group Fd-3m."]}, "run_times": {"this_property": ["r²SCAN single point (12 atoms, 320 k-points, spin-polarised): 30 s on 4 vCPUs (Intel Xeon).", "NumPy and SciPy, dipolar sum over the spin density: 9 s on 4 vCPUs (Intel Xeon).", "r²SCAN single point with force-theorem magnetic anisotropy, continued from the converged state (12 atoms, 320 k-points, 2,560-point k-mesh for the non-self-consistent bands, spin-polarised): 5.1 min on 4 vCPUs (Intel Xeon).", "Together these used 23 vCPU-minutes."]}}